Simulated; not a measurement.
{"formula": "Ag2Al13", "space_group": "P-1", "property": "Bader charges", "method": {"name": "r²SCAN, with Bader's analysis of the density", "program": "our DFT code", "known_error": "In our tests on over 100 crystals, our DFT code's and VASP's mean charges of an element differed by 0.01 e in the median, and by about 0.3 e at most, in perchlorates, where our DFT code's match a calculation with all the electrons."}, "notes": ["Sites are numbered by element in the order of the structure's list, and are given only where an element's atoms differ by 0.05 e or more.", "A Bader charge is not an oxidation state: in a salt it's usually smaller, and in an alloy it also counts how the atoms share the space.", "Our own script averages the atoms' charges, and gives any maximum of the density on a bond between two like atoms of a non-metal or metalloid to those atoms.", "Electrons between the atoms, as in an electride, count as an atom's unless the density has a maximum there."], "values": {"mean_charges_e": {"Ag": -1.04, "Al": 0.16}, "charges_of_unlike_sites_e": {"Al1": 0.03, "Al2": 0.23, "Al3": 0.13, "Al4": 0.08, "Al5": 0.24, "Al6": 0.17, "Al7": 0.17}, "mean_basin_volumes_Å3": {"Ag": 21.2, "Al": 15.4}}, "structure": {"cell": {"a": 4.907, "b": 6.435, "c": 8.448, "alpha": 102.91, "beta": 106.84, "gamma": 97.84}, "sites": [["Ag", "2i", 0.3923, 0.7973, 0.5333], ["Al", "1a", 0, 0, 0], ["Al", "2i", 0.0035, 0.0013, 0.3316], ["Al", "2i", 0.1992, 0.3985, 0.2636], ["Al", "2i", 0.2017, 0.3989, 0.9341], ["Al", "2i", 0.1989, 0.4002, 0.6019], ["Al", "2i", 0.3988, 0.799, 0.8676], ["Al", "2i", 0.4017, 0.7977, 0.1987]], "relaxed_in": "r²SCAN", "starting_structure": "a calculated one from the Alexandria database"}, "ground_state": {"method": "r²SCAN", "program": "our DFT code", "energy_above_hull_meV_per_atom": 38, "magnetic_order": "none"}, "run_times": {"this_property": ["Our DFT code, r²SCAN single point with Bader charges (15 atoms, 420 k-points): 19 s on 16 vCPUs (AMD EPYC)."]}}